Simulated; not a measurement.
{"formula": "BaYFeO4", "space_group": "Pnma", "property": "refractive index and optical absorption", "method": {"name": "r²SCAN+U by independent particles, moved to HSE06's gap, without excitons, local fields, phonons or spin–orbit coupling", "program": "dft", "known_error": "We have no test on magnets, and in our tests on 54 other crystals with direct gaps over 1.2 eV, it missed the refractive index measured below the gap by 3% on average."}, "notes": ["In a magnet one shift for all transitions is crude, and those within an ion's own shell, which colour many such crystals, are missing.", "The onsets share the error of HSE06's gap. In our tests on 44 magnetic insulators of 3d metals, HSE06 missed the measured gap, mostly an edge of absorption, by 0.7 eV on average, and was usually too wide.", "Coordinates of k are in the reciprocal axes of the conventional cell.", "The remaining notes are on the crystal's structure and ground state.", "In our tests on oxides, the gap in r²SCAN with a U missed measured ones by 0.5 eV on average, and was about as often too wide as too narrow.", "r²SCAN+U can choose the wrong magnetic order, or give one to a crystal that really has none."], "structure": {"cell": {"a": 13.164, "b": 5.701, "c": 10.267}, "sites": [["Ba", "4c", 0.0856, 0.25, 0.1042], ["Ba", "4c", 0.2881, 0.25, 0.8264], ["Y", "4c", 0.0854, 0.25, 0.4856], ["Y", "4c", 0.3569, 0.25, 0.1903], ["Fe", "4c", 0.0309, 0.25, 0.7842], ["Fe", "4c", 0.3101, 0.25, 0.477], ["O", "4c", 0.2094, 0.25, 0.3177], ["O", "4c", 0.4126, 0.25, 0.6162], ["O", "8d", 0.0065, 0.0097, 0.6403], ["O", "8d", 0.1112, 0.0012, 0.8686], ["O", "8d", 0.2179, 0.0092, 0.5577]], "relaxed_in": "r²SCAN+U (U = 2.5 eV on Fe)", "starting_structure": "a measured one from the Crystallography Open Database"}, "values": {"refractive_index_at_long_wavelengths": 2.08, "electronic_permittivity": 4.32, "refractive_index_at_589_nm": 2.14, "refractive_index_at_589_nm_by_polarisation": {"along a": 2.15, "along b": 2.14, "along c": 2.13}, "birefringence_at_long_wavelengths": 0.015, "birefringence_at_589_nm": 0.018, "abbe_number": 22, "onset_of_direct_absorption_at_1_per_μm_eV": 3.7, "onset_above_band_gap_eV": 0.07, "onset_of_direct_absorption_at_10_per_μm_eV": 4.03, "direct_absorption_at_589_nm_per_μm": 0, "efficiency_of_an_ideal_solar_cell_0.5_μm_thick_by_direct_absorption_percent": 0.5}, "ground_state": {"method": "r²SCAN+U", "program": "dft", "energy_above_hull_meV_per_atom": 0, "magnetic_order": "ferrimagnetic"}, "notes_on_the_results": {"notes": ["Every transition is moved up by 0.96 eV, which makes the least direct gap 3.64 eV, as in HSE06. That is also its band gap, to within 0.02 eV.", "The transition across r²SCAN+U's least direct gap, at a point near k = (0.33, 0, 0), is weak: its Kane energy 2|p|²/m is 0.07 eV, as a mean over polarisations (0.00 along a, 0.22 along b and 0.00 along c). Several states lie at each end, and the Kane energy is summed over those at one end. The first transition at that point whose mean Kane energy is 1 eV or more lies 1.20 eV higher.", "Some polarisation reaches 1 per μm at 3.66 eV, and at 3.90 eV all of them do, a spread of 0.24 eV. By axis, it is first reached at 3.86 eV along a, 3.66 eV along b and 3.90 eV along c.", "Up to 11 eV, the mean ε₂, smoothed, has peaks of 1.7 at 4.3 eV, 4.4 at 5.1 eV and 5.2 at 9.5 eV."]}, "run_times": {"this_property": ["HSE06 single point with band energies (56 atoms, 8 k-points, bands at 6 k-points, spin-polarised): 2.1 min on 32 vCPUs (AMD EPYC).", "r²SCAN+U single point with independent-particle optics (56 atoms, 72 k-points, 285 empty bands, spin-polarised): 38 min on 32 vCPUs (AMD EPYC).", "r²SCAN+U single point with independent-particle optics (56 atoms, 72 k-points, 1 k-point for the optics, 207 empty bands, spin-polarised): 5.7 min on 16 vCPUs (AMD EPYC).", "Together these used 23 vCPU-hours."]}}